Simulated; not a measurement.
{"formula": "SnVO(PO4)", "space_group": "P-1", "property": "surface energy and band edges", "of": {"face": "(0 1 0)", "termination": "half a plane of O, with V at 0.78 Å beneath it as cut"}, "method": {"name": "r²SCAN+U (U = 1 eV on V) on a slab, with HSE06 for the band edges that are marked so", "program": "dft", "known_error": "Magnets with a gap are untested, and on ten faces of other crystals ionisation energies were on average 0.8 eV too low in r²SCAN and 0.4 eV off in HSE06, and up to 1.7 and 1.1 too low. No slab in those tests had a U."}, "notes": ["The slab was started in the crystal's magnetic order, and no other was tried at the face.", "The band edges are the crystal's own, and leave out the face's states in the gap.", "The moments are sizes, for each element's outermost atoms, however deep those lie. Each is within a sphere whose radius is about 0.4 of its atom's shortest bond, so a change in that bond at the face changes the value by that alone.", "The cut leaves half of one plane on each side, and a face that ends in a whole plane can have very different values.", "The cut breaks 11.6 V–O (2.03 to 2.10 Å) and 5.8 Sn–O (2.37 Å) bonds per nm², for the two new faces together.", "The slab is bare and stoichiometric. A learned potential (PET-OMat) chose its cut and starting positions, from which r²SCAN+U relaxed it, with its middle held. A reconstruction may have been missed.", "The values leave out spin–orbit coupling.", "The remaining notes are on the crystal's structure and ground state.", "In our tests on oxides, the gap in r²SCAN with a U missed measured ones by 0.5 eV on average, and was about as often too wide as too narrow.", "r²SCAN+U can choose the wrong magnetic order, or give one to a crystal that really has none."], "caution": "Some of these results are doubtful; see the notes after them.", "values": {"surface_energy_J_per_m2": 0.79, "ionisation_energy_eV": 5.45, "electron_affinity_eV": 4.32, "ionisation_energy_hse06_eV": 5.87, "electron_affinity_hse06_eV": 3.58, "gap_at_face_eV": 0.96, "filled_surface_states_above_valence_top_eV": 0.17, "tensile_surface_stress_averaged_over_directions_N_per_m": -0.1, "outer_atoms_move_out_from_slab_middle_A": {"O": 0.08}, "moment_within_spheres_of_topmost_atoms_μB": {"V": 1.39}, "their_moment_within_spheres_in_the_crystal_μB": {"V": 1.53}}, "structure": {"cell": {"a": 5.267, "b": 6.579, "c": 6.87, "alpha": 112.88, "beta": 107.63, "gamma": 95.56}, "sites": [["Sn", "2i", 0.0995, 0.2778, 0.0305], ["V", "2i", 0.3411, 0.8646, 0.7407], ["P", "2i", 0.325, 0.3074, 0.6037], ["O", "2i", 0.0695, 0.2628, 0.3956], ["O", "2i", 0.2639, 0.1661, 0.726], ["O", "2i", 0.2779, 1.0028, 0.0379], ["O", "2i", 0.4075, 0.5637, 0.7708], ["O", "2i", 0.4352, 0.7572, 0.4696]], "relaxed_in": "r²SCAN+U (U = 1 eV on V)", "starting_structure": "a calculated one from the Materials Project", "slab": {"atoms": 48, "thickness_A": 17.6, "surface_cell": {"a": 5.27, "b": 6.87, "gamma": 72.4}}}, "ground_state": {"method": "r²SCAN+U", "program": "dft", "energy_above_hull_meV_per_atom": 0, "magnetic_order": "antiferromagnetic"}, "notes_on_the_results": {"notes": ["Relaxing moves Sn atoms by up to 1.0 Å, so the values are of a face that has rearranged, and may no longer end as it was cut.", "In HSE06 the crystal and the slab may have their open shells in different states, so its band edges are less sure.", "In the slab's middle, the orbitals that have a U started from the crystal's own filling. Near its faces they went on from a thinner slab's, which had started from that too. The free atoms were slightly shaken. Some or all of the outer V ions ended in another filling than the crystal's. The outer ions' other fillings weren't searched, and one may lie lower.", "Another cut of this face, which the learned potential puts about as low or lower, wasn't calculated to the end or failed a check."]}, "run_times": {"this_property": ["The learned potential PET-OMat, first guess at the structure, which DFT may not use (16 atoms): 11 s on 4 vCPUs (Intel Xeon).", "The learned potential PET-OMat, screening and relaxations of candidate slabs, 4 runs: from 1.9 min (at most 96 atoms, 1 face) to 7.3 min (at most 96 atoms, 15 faces) on 16 vCPUs (AMD EPYC), summing to 15 min.", "r²SCAN+U relaxation in a fixed cell, 14 runs (spin-polarised): from 24 s (16 atoms, 60 k-points, 6 steps) to 6.1 min (96 atoms, 8 k-points, cell with vacuum, 8 steps) on 16 vCPUs (AMD EPYC), summing to 32 min.", "r²SCAN+U single point, 24 runs (spin-polarised): from 12 s (16 atoms, 60 k-points) to 20 min (48 atoms, 99 k-points, cell with vacuum) on 16 vCPUs (AMD EPYC), summing to 59 min.", "r²SCAN+U single point (96 atoms, 55 k-points, spin-polarised, cell with vacuum): 17 min on 32 vCPUs (AMD EPYC).", "r²SCAN+U single point with band energies, 4 runs (spin-polarised, cell with vacuum): from 1.7 min (48 atoms, 16 k-points, bands at 29 k-points) to 6.7 min (96 atoms, 18 k-points, bands at 22 k-points) on 16 vCPUs (AMD EPYC), summing to 14 min.", "r²SCAN+U single point with band energies (16 atoms, 36 k-points, bands at 1 k-point, spin-polarised): 26 s on 4 vCPUs (AMD EPYC).", "HSE06 single point with band energies (16 atoms, 36 k-points, bands at 2 k-points, spin-polarised): 1.9 min on 16 vCPUs (AMD EPYC).", "HSE06 single point, 3 runs (spin-polarised, cell with vacuum): from 27 min (32 atoms, 6 k-points) to 57 min (48 atoms, 4 k-points) on 16 vCPUs (AMD EPYC), summing to 2.1 h.", "HSE06 single point (64 atoms, 8 k-points, spin-polarised, cell with vacuum): 2.5 h on 32 vCPUs (AMD EPYC).", "Together these used 157 vCPU-hours.", "These runs were for 6 cuts of its faces together."]}}